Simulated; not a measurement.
{"formula": "HgP2", "space_group": "R3m", "property": "point defect", "of": {"defect": "Hg vacancy"}, "method": {"name": "r²SCAN+rVV10 supercell at one k-point, searched from several starting structures in PBEsol, corrected for its size, and set against HSE06's band edges", "program": "VASP 6.6.1, with our DFT code for the band edges and the permittivity, and pydefect 0.10.1 for the correction"}, "notes": ["Charges from +2 to −2 were calculated, in a supercell of 48 atoms whose images lie 10.6 Å apart. There, at one mean-value k-point, away from Γ, VASP relaxed 13 defect structures with PBEsol, and then, with r²SCAN+rVV10, the best at each charge that the defect held. A relaxation stops, often at its first step in the second functional, once it is predicted to gain under 4 meV more in the first or 8 meV in the second, and that gain is counted. One that runs out of steps may have up to 50 meV left. The size correction (after Kumagai and Oba) uses a static permittivity of 11 to 21 by axis.", "The remaining notes are on the crystal's structure and ground state.", "Without spin–orbit coupling, a narrow gap in r²SCAN+rVV10 of a compound of Sb, Te, Hg or Tl can be too wide as well as too narrow."], "caution": "Some of these results are doubtful; see the notes after them.", "structure": {"cell": {"a": 3.263, "c": 22.164}, "sites": [["Hg", "3a", 0, 0, 0], ["P", "3a", 0, 0, 0.1975], ["P", "3a", 0, 0, 0.4753]], "relaxed_in": "r²SCAN+rVV10", "starting_structure": "a calculated one from the Alexandria database"}, "values": {"stable_charges": null, "transition_levels": null, "formation_energy_with_fermi_level_at_valence_band_top_eV": null, "formation_energy_with_fermi_level_in_mid_gap_eV": null}, "ground_state": {"method": "r²SCAN+rVV10", "program": "our DFT code", "energy_above_hull_meV_per_atom": 41, "magnetic_order": "none"}, "notes_on_the_results": {"notes": ["The band edges are HSE06's, by our DFT code, 0.7 eV apart. Aligned by the mean electrostatic potential, HSE06's valence-band top lies 0.05 eV above r²SCAN+rVV10's, and its conduction-band bottom 0.06 eV above r²SCAN+rVV10's, whose gap is 0.73 eV with the supercell's settings. These values leave out spin–orbit coupling, which narrows the ground state's gap by 0.06 eV. Unless it is said below, a deep level stays put while those edges move, so its depth changes by that edge's shift.", "The defect's levels aren't settled, since at a charge of +2 and +1 the whole cell rearranged. Started from the same rearrangement, the perfect supercell gains nothing that matters in PBEsol, so the rearrangement is the defect's own, and reaches too far for this cell.", "The study goes on without counting those runs of the defect, so none of the numbers below is settled. That leaves no calculated state at a charge of +2 and +1, though one there may be stable. It may lie far lower, so any formation energy below may be far too high, and any charge beyond those that were calculated is a guess. The states that are counted give no level in the gap.", "At a charge of 0, its 6 nearest Hg (at first 3.26 Å away) move about 0.1 Å inwards, and its 6 nearest P (at first 3.55 to 3.67 Å away) move by under 0.05 Å on average.", "Formation energy, not settled: 0.45 eV with the Fermi level in mid-gap (0.45 eV at the valence-band top and 0.45 eV at the conduction-band bottom), under the conditions of growth that favour the defect most, with a chemical potential, counted from the element at 0 K, of 0.00 eV for Hg, in equilibrium with elemental Hg. These energies put the crystal 41 meV per atom above its competing phases of other formulas, so it is taken as level with them, which narrows the chemical potentials' range or fixes them.", "At a charge of +2 and +1 at least one starting structure didn't settle, or rearranged the whole cell, and is left out.", "These further numbers aren't settled. A state at a charge of +2 isn't counted, since the whole cell rearranged. If it is counted, then by r²SCAN+rVV10's own states, at +2 and 0, (+2/0) lies 0.14 eV below the conduction-band bottom. The formation energy in mid-gap is then −0.02 eV, under the conditions of growth that favour the defect most.", "The remaining notes are on the crystal's structure and ground state.", "Another structure of this formula, one built by analogy with a form of CdP₂, in space group Pna2_1, lies 37 meV per atom below the crystal."], "on_the_method": {"known_error": "This sort of defect wasn't checked systematically, but donors' levels deeper than 0.1 eV were 0.4 eV from measured ones on average, and anion vacancies' 0.6 eV; formation energies were 0.5 eV off for Schottky and Frenkel pairs, nearly all in halides, and a like calculation of neutral oxygen vacancies was 0.8 eV off."}}, "run_times": {"this_property": ["Our DFT code, r²SCAN single point, 2 runs (3 atoms): 5 s (144 k-points) and 8 s (722 k-points) on 4 vCPUs (AMD EPYC).", "Our DFT code, r²SCAN single point with band energies, 2 runs (3 atoms, 432 k-points): 6 s (bands at 63 k-points) and 11 s (bands at 210 k-points) on 4 vCPUs (AMD EPYC).", "Our DFT code, HSE06 single point with band energies (3 atoms, 256 k-points, bands at 8 k-points): 59 s on 16 vCPUs (AMD EPYC).", "Our DFT code, r²SCAN single point with band energies (3 atoms, 432 k-points, bands at 4 k-points): 8 s on 4 vCPUs (AMD EPYC).", "Our DFT code, r²SCAN DFPT Γ-point phonons, permittivity and Born charges with their ground state (3 atoms, 432 k-points, 4,000-point k-mesh for the density and further k-points of its own for the field's response): 3.2 min on 4 vCPUs (AMD EPYC).", "pydefect, finite-size charge corrections, 12 runs: 2 to 4 s each on 4 vCPUs, summing to 30 s.", "Its runs, timed or not, include those on the perfect crystal, and any on an element, but not those behind its hull of competing phases."]}}